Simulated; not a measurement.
{"formula": "Li6MgBr8", "space_group": "Fm-3m", "property": "dielectric response", "method": {"name": "r²SCAN perturbation theory, at 0 K", "program": "dft", "known_error": "In our tests against measurements, in r²SCAN, electronic permittivities of main-group and closed-shell compounds were typically 4% too high (65 crystals), and static ones under 20 were 4% off (85, mostly measured at room temperature)."}, "notes": ["The indices and the reflectance, at normal incidence, hold well below the gap and above the vibrations, and the polarisability is by Clausius and Mossotti's relation.", "Tensors have x along a and y in the plane of a and b, and a Born tensor is that of the atom at its site's listed position, with a row for each direction of the field. An element's sites are numbered in the structure's order.", "The listed frequencies are harmonic, at Γ and transverse, with each degenerate set given once. Stability away from Γ wasn't calculated.", "The remaining notes are on the crystal's structure and ground state.", "The gap of a halide in r²SCAN is typically 25 to 35% too narrow, by our tests."], "values": {"static_permittivity": 12.1, "electronic_permittivity": 3.18, "ionic_permittivity": 8.94, "refractive_index": 1.78, "principal_refractive_indices": [1.782, 1.782, 1.782], "birefringence": 0.0, "reflectance_below_the_gap": 0.079, "electronic_polarisability_Å3_per_formula_unit": 33.2, "static_permittivity_tensor": [[12.1, 0, 0], [0, 12.1, 0], [0, 0, 12.1]], "electronic_permittivity_tensor": [[3.18, 0, 0], [0, 3.18, 0], [0, 0, 3.18]], "born_charges_e": [{"site": "Li", "mean": 1.22, "tensor": [[1.22, 0, 0], [0, 1.22, 0.16], [0, 0.16, 1.22]]}, {"site": "Mg", "mean": 2.03}, {"site": "Br1", "mean": -1.22}, {"site": "Br2", "mean": -1.16, "tensor": [[-1.07, 0, 0], [0, -1.2, 0], [0, 0, -1.2]]}], "infrared_active_frequencies_cm-1": [81, 120, 158, 181, 200, 338], "permittivity_that_each_adds": [0.01, 0.0, 7.71, 0.29, 0.92, 0.01], "other_optical_frequencies_cm-1": [68, 70, 81, 95, 129, 143, 157, 180, 186, 356], "highest_polar_longitudinal_frequency_cm-1": 342}, "structure": {"cell": {"a": 10.98}, "sites": [["Li", "24d", 0, 0.25, 0.25], ["Mg", "4a", 0, 0, 0], ["Br", "8c", 0.25, 0.25, 0.25], ["Br", "24e", 0.2433, 0, 0]], "relaxed_in": "r²SCAN", "starting_structure": "a calculated one from the Materials Project"}, "ground_state": {"method": "r²SCAN", "program": "dft", "energy_above_hull_meV_per_atom": 4, "magnetic_order": "none"}, "notes_on_the_results": {"notes": ["Of the 8.94 that the ions add to the mean permittivity, 7.71 comes from the vibration at 158 cm⁻¹ (kinetic energy 91% Li) and 0.92 from that at 200 cm⁻¹ (61% Mg, 26% Li and 13% Br). The polar vibrations' mean frequency, weighted by what each adds and taken over inverse squares, is 162 cm⁻¹.", "The lowest optical vibration's kinetic energy is 100% Br, and the highest one's 100% Li.", "The structure's symmetry forbids piezoelectricity."]}, "run_times": {"this_property": ["r²SCAN DFPT Γ-point phonons, permittivity and Born charges with their ground state (15 atoms, 3×3×3 k-mesh, further k-points of its own for the field's response): 71 s on 4 vCPUs (Intel Xeon Platinum 8259CL)."]}}